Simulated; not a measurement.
{"material": "amorphous Si₄₀Y₃₂Al₂₈ oxynitride with 13% N", "nominal_atomic_percent": {"Al": 10.78, "N": 7.99, "O": 53.49, "Si": 15.41, "Y": 12.33}, "how_its_cells_were_made": "The learned potential PET-MAD-S 1.6 cooled 6 melts of about 100 atoms (starting temperature 3800 to 4300 K) at 83 to 94 K/ps, with its pressure corrected to DFT's, to 45% of their starting temperature, and then to 300 K in a few ps. VASP, in r²SCAN+rVV10 without spin, then relaxed each glass's atoms and volume at 0 K. Springs kept the hot anions from pairing. So fast a quench leaves more disorder than a real glass has, and the composition may really crystallise or unmix.", "cell": "Number 1 of 6. One cell's values scatter about the glass's.", "atoms_in_the_cell": {"Al": 11, "N": 8, "O": 54, "Si": 15, "Y": 13}, "structure": {"method": "A learned potential's quench, last relaxed in r²SCAN+rVV10 by our DFT code.", "cubic_cell_side_angstrom": 10.758, "positions_angstrom": {"Al": [[4.69, 4.19, 0.76], [10.18, 2.92, 0.41], [1.26, 9.68, 8.84], [8.69, 9.13, 2.25], [7.06, 3.14, 9.83], [9.74, 2.71, 5.58], [9.25, 3.92, 8.41], [10.4, 9.14, 0.09], [4.66, 8.23, 4.84], [5.79, 10.3, 2.52], [2.24, 10.14, 5.97]], "N": [[1.05, 9.81, 4.54], [3.33, 8.57, 6.21], [0.25, 2.74, 4.32], [2.58, 6.03, 7.08], [5.17, 5.28, 2.21], [7.05, 5.81, 4.16], [1.46, 9.91, 10.66], [1.46, 0.11, 7.5]], "O": [[1.83, 8.05, 8.46], [10.01, 5.48, 8.89], [4.61, 1.16, 3.24], [6.4, 8.11, 5.51], [10.21, 9.55, 9.06], [9.67, 5.19, 3.51], [8.35, 3.77, 5.39], [9.38, 1.99, 1.72], [6.02, 1.29, 5.63], [6.4, 1.94, 8.67], [4.81, 10.7, 8.05], [9.11, 9.58, 3.98], [10.49, 7.39, 4.75], [3.19, 0.92, 10.02], [8.99, 2.96, 9.87], [6.51, 10.19, 9.87], [7.73, 7.95, 8.81], [6.93, 2.34, 0.64], [2.89, 7.69, 0.64], [4.14, 2.6, 1.16], [5.26, 3.79, 4.66], [10.63, 4.69, 0.51], [5.8, 4.41, 10.2], [4.46, 6.37, 4.58], [2.18, 3.48, 6.01], [3.14, 4.98, 0.35], [1.81, 5.11, 3.99], [9.23, 1.02, 5.42], [2.76, 2.88, 3.43], [6.11, 7.81, 10.73], [3.36, 8.18, 3.51], [7.68, 3.5, 2.87], [8.18, 5.89, 0.11], [7.6, 10.68, 7.56], [7.25, 0.72, 2.72], [0.92, 7.08, 2.58], [5.3, 9.97, 4.36], [7.54, 4.24, 8.32], [4.24, 3.6, 7.46], [4.44, 9.95, 1.48], [2.21, 0.88, 1.86], [8.53, 9.06, 0.37], [4.35, 7.42, 8.69], [8.51, 6.68, 6.4], [9.97, 2.79, 7.32], [9.76, 9.26, 6.42], [9.05, 7.38, 2.42], [0.75, 1.91, 10.69], [2.01, 3.92, 8.6], [10.37, 9.78, 1.79], [6.09, 5.77, 6.74], [3.38, 0.73, 5.61], [10.56, 7.28, 10.5], [6.92, 8.91, 2.47]], "Si": [[7.28, 8.78, 10.13], [7.73, 2.12, 1.98], [7.05, 6.62, 5.74], [3.44, 1.93, 2.37], [4.76, 0.74, 4.82], [9.74, 5.85, 10.54], [2.79, 4.36, 7.24], [10.25, 6.68, 3.23], [1.87, 0.79, 0.16], [5.38, 5.18, 3.91], [6.31, 0.34, 8.47], [10.36, 9.05, 4.93], [1.68, 3.56, 4.44], [3.18, 7.54, 7.56], [8.23, 4.56, 3.97]], "Y": [[3.23, 1.57, 7.97], [1.88, 5.84, 9.7], [7.45, 10.25, 5.41], [9.9, 0.52, 7.56], [6.22, 3.43, 6.56], [6.92, 6.71, 1.78], [6.26, 6.13, 8.91], [4.13, 9.21, 10.29], [10.51, 0.82, 3.4], [9.65, 7.6, 7.9], [2.07, 7.0, 4.96], [2.09, 9.2, 2.13], [3.03, 6.15, 2.15]]}}, "density": {"method": "The volume that VASP's r²SCAN+rVV10 gave after the learned potential's quench.", "known_error": "It was 4% from the measured density (root mean square) in 45 oxide glasses and dense films.", "g_per_cm3": 3.8}, "thermal_conductivity": {"method": "Calculated by the harmonic theory of Allen and Feldman, in r²SCAN+rVV10 without spin, by our plane-wave PAW DFT code. That relaxed the cell's atoms again at its volume, to 0.003 eV/Å, and found its force constants by perturbation theory, at 500 eV and Γ. They were interpolated to 4×4×4 wavevectors, with the long-ranged forces of the Born charges. A mode's diffusivity sums its couplings to the others by the heat flux, and we gave that sum's delta function a Gaussian's standard deviation of 1.4 meV, which is four spacings of the lower half of the modes. The modes have Bose–Einstein statistics, and the structure is frozen at every temperature. Anharmonicity, the long free paths of sound waves, any electrons' heat and a film's interfaces are left out.", "known_error": "It usually reads low, and it failed its check on films. For about 55 bulk oxide glasses at room temperature, it gave a median 0.8 of the measured value, and 0.65 to 1.1 for eight in ten. About a quarter of those were measured as diffusivities, which we multiplied by our own heat capacities. For 19 oxide and nitride films the median was 0.8 too, but that range was 0.5 to 1.6, and it predicted the changes between one laboratory's films no better than assuming none. In–Zn and In–Ga–Zn oxides read 0.45 to 0.75, and no oxide of Hf or Zr could be checked. Other temperatures are nearly unchecked, and the cold values can be much lower still, as Si₃N₄'s was at 100 K.", "at_300_k_w_per_m_k": 0.901, "along_x_y_and_z_at_300_k_w_per_m_k": [0.852, 0.935, 0.915], "by_temperature_w_per_m_k": {"100 K": 0.431, "150 K": 0.611, "200 K": 0.74, "250 K": 0.833, "300 K": 0.901, "400 K": 0.989, "500 K": 1.04, "600 K": 1.07}}, "dielectric_response": {"method": "Perturbation theory in r²SCAN+rVV10 by our DFT code, on a shifted 2×2×2 mesh, with the ions' part from the harmonic modes at Γ. One soft mode can dominate that part in a cell.", "known_error": "These weren't themselves checked against measurements. In 356 oxide cells both constants were a median 2% above those of a method in VASP, whose static constant erred by about 25% against measured oxides. That one was 1.6 to 1.8 times too high for five of nine films with much La or Zr, and only 0.4 to 0.6 of the four highest measured constants, those of Nb₂O₅, SrTa₂O₆, LaLuO₃ and a bismuth borate.", "electronic_dielectric_constant": 3.26, "static_dielectric_constant": 11.4, "mean_born_charges_e": {"Al": 2.77, "N": -2.35, "O": -1.98, "Si": 3.21, "Y": 3.64}}, "run_times": ["r²SCAN+rVV10 relaxation, perturbation theory with a field and Allen–Feldman sums in our DFT code (101 atoms): 444 s on 16 vCPUs (AMD EPYC)."]}